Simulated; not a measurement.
{"formula": "Ti5Te6Se2", "space_group": "C2/m", "property": "magnetic ground state among collinear orders", "method": {"name": "r²SCAN+rVV10", "program": "dft", "known_error": "On metals with no moment on V to Ni or in an f shell in our tests, it told rightly whether a magnet has a net moment or is an antiferromagnet in 4 of 7, gave moments to 7 of 18 that have no magnetic order, and made weak magnets' moments several times too large. Its competing phases and elements may have used any of our builds. Put on one zero, their energies agreed within 0.13 meV per atom in nine of ten, but about one magnetic run in fifty ended in another state."}, "notes": ["The moments are spins alone, and a site's is that within a sphere whose radius is about 0.4 of its atom's shortest bond.", "A label such as Ti2 counts that element's sites, in the structure's order.", "The values with spin–orbit coupling rest on a further run, with no atom moved and the spins started along c. All the others leave it out.", "Without a U, r²SCAN+rVV10 can turn an insulating sulfide or selenide with moments into a metal, as r²SCAN did GaV₄S₈ in our tests, though most such metals had no gap in HSE06 either.", "r²SCAN+rVV10 can give a metal moments that are too large, or that the real one lacks, and can choose the wrong order."], "caution": "Some of these results are doubtful; see the notes after them.", "structure": {"cell": {"a": 12.59, "b": 7.749, "c": 8.997, "beta": 132.54}, "sites": [["Ti", "2a", 0, 0, 0], ["Ti", "4h", 0, 0.2962, 0.5], ["Ti", "4i", 0.2619, 0, 0.0338], ["Te", "4i", 0.0297, 0, 0.3326], ["Te", "8j", 0.2047, 0.2584, 0.178], ["Se", "4i", 0.4642, 0, 0.6788]], "relaxed_in": "r²SCAN+rVV10", "starting_structure": "a calculated one, made by putting other elements into a structure from the Materials Project or the Crystallography Open Database and relaxing it with the learned potential PET-OMat"}, "values": {"magnetic_order": "antiferromagnetic", "kind_of_order_is_decided_in_this_method": true, "net_moment_μB_per_formula_unit": 0.0, "site_moments_μB": {"Ti2": [0.66, -0.66], "Ti3": [0.36, -0.36]}, "with_spin_orbit": {"sizes_of_spin_moments_μB": {"Ti": {"from": 0.0, "to": 0.66}}}, "without_it_on_the_same_k_points": {"sizes_of_spin_moments_μB": {"Ti": {"from": 0.0, "to": 0.66}}}, "list_of_orders": [{"order": "the ground state's order (spins opposed in none of the Ti2–Ti2 pairs at 3.14 Å, all of the Ti3–Ti3 pairs at 3.90 Å, all at 6.15 Å and none of the Ti2–Ti2 pairs at 6.33 Å)", "energy_meV_per_magnetic_atom": -4.9}, {"order": "spins opposed in none of the Ti2–Ti2 pairs at 3.14 Å, half of the Ti3–Ti3 pairs at 3.90 Å, none at 6.15 Å and half of the Ti2–Ti2 pairs at 6.33 Å (0.2 to 0.6 μB on Ti)", "energy_meV_per_magnetic_atom": -0.1}, {"order": "parallel spins", "energy_meV_per_magnetic_atom": 0}, {"order": "spins opposed in all of the Ti2–Ti2 pairs at 3.14 Å and all at 6.33 Å (0.2 μB on only half of the Ti)", "energy_meV_per_magnetic_atom": 39}]}, "ground_state": {"method": "r²SCAN+rVV10", "program": "dft", "energy_above_hull_meV_per_atom": 6}, "notes_on_the_results": {"notes": ["By their coarse meshes of k-points, the list's energies can be several meV off.", "Spins are parallel out to 3.47 Å, and opposed in all of the Ti3–Ti3 pairs at 3.90 Å and in all of the Ti2–Ti3 pairs at 4.22 Å.", "This is the lowest state found from 23 collinear starts. The list's distances and energies, per magnetic atom, are from rougher runs with fewer k-points, on the structure relaxed from parallel spins. With the two compared states relaxed and with the full k-points, this state lies 6.4 meV per magnetic atom below parallel spins. The list leaves out further states, from +0.6 up. The atoms that count as magnetic here are 4/5 of the Ti."]}}